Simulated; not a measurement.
{"formula": "Mg5Sn6", "space_group": "C2/m", "property": "electric field gradients and quadrupole couplings", "method": {"name": "r²SCAN", "program": "dft", "known_error": "In our tests on 74 crystals, 83 quadrupole couplings of various elements lay typically 10% from the measured ones, and within 25% four times in five, though small ones can be far off."}, "notes": ["The gradients are for atoms at rest. Vzz is the tensor's principal value of largest size. A coupling is the size of eQVzz/h, for the isotope's tabulated quadrupole moment Q (Stone, IAEA, INDC(NDS)-0833, 2021). A site's number counts its element's sites in the structure's order.", "Spin–orbit coupling is left out, which can move the gradients at and beside Sn. In our tests it moved some heavy elements' by next to nothing, and Bi's in Bi₂Se₃ by over half.", "The remaining notes are on the crystal's structure and ground state.", "r²SCAN puts grey tin, the reference for Sn, about 0.1 eV per atom too far below white tin, the metal (against the real difference in Mehl et al., arXiv:2010.07168). So a metal's formation energy can be about 0.1 eV too high for each Sn atom, as our fit to measured intermetallics also finds, with a wide scatter. That changes its energy above the hull only where elemental Sn is a competing phase."], "caution": "Some of these results are doubtful; see the notes after them.", "structure": {"cell": {"a": 9.352, "b": 10.171, "c": 5.923, "beta": 102.13}, "sites": [["Mg", "2a", 0, 0, 0], ["Mg", "4g", 0, 0.3314, 0], ["Mg", "4h", 0, 0.1696, 0.5], ["Sn", "4i", 0.2567, 0, 0.7373], ["Sn", "8j", 0.2461, 0.3396, 0.7418]], "relaxed_in": "r²SCAN", "starting_structure": "a calculated one from the Alexandria database"}, "values": {"sites": {"Mg1": {"Vzz_1e21_V_per_m2": -0.61, "asymmetry": 0.27, "Vzz_axis": "at 38° to its shortest bond (to Sn)", "isotope": "25Mg", "quadrupole_coupling_size_MHz": 2.92, "highest_NQR_line_MHz": 0.864}, "Mg2": {"Vzz_1e21_V_per_m2": -0.8, "asymmetry": 0.23, "Vzz_axis": "at 40° to its shortest bond (to Sn)", "isotope": "25Mg", "quadrupole_coupling_size_MHz": 3.86, "highest_NQR_line_MHz": 1.15}, "Mg3": {"Vzz_1e21_V_per_m2": -0.76, "asymmetry": 0.24, "Vzz_axis": "at 42° to its shortest bond (to Sn)", "isotope": "25Mg", "quadrupole_coupling_size_MHz": 3.63, "highest_NQR_line_MHz": 1.08}, "Sn1": {"Vzz_1e21_V_per_m2": -27.1, "asymmetry": 0.08}, "Sn2": {"Vzz_1e21_V_per_m2": -27.4, "asymmetry": 0.1}}}, "ground_state": {"method": "r²SCAN", "program": "dft", "energy_above_hull_meV_per_atom": 136, "magnetic_order": "none"}, "notes_on_the_results": {"notes": ["At Sn1 and Sn2, a coarser mesh of k-points may change the gradient by up to a quarter, or by 0.04 × 10²¹ V/m² where it is small.", "The remaining notes are on the crystal's structure and ground state.", "The crystal's relaxation moved far from the starting structure."]}, "run_times": {"this_property": ["r²SCAN single point with electric field gradients, 2 runs (11 atoms): 15 s (336 k-points) and 33 s (768 k-points) on 16 vCPUs (Intel Xeon)."]}}